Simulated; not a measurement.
{"formula": "Cs2AsOF5", "space_group": "I4mm", "property": "lattice thermal conductivity", "of": {"temperature_K": 300}, "method": {"name": "the phonons' Boltzmann equation with three-phonon, four-phonon and isotope scattering, and wave-like tunnelling between branches, on forces from r²SCAN", "program": "The DFT code, phono3py 4.13 and FourPhonon 1.3, with our own scripts for the force constants", "known_error": "In our tests near 300 K, some in PBEsol, crystals that were too anharmonic for this method or had imaginary modes came out at 0.3 to 4 times the measured value."}, "notes": ["The crystal is taken as perfectly ordered, and any mixing of its elements on one kind of site, as in a solid solution, would usually lower the conductivity, and greatly if their masses differ widely.", "An element's sites are numbered in the order in which the structure lists them.", "Wavevectors q are in the reciprocal axes of the conventional cell.", "The remaining notes are on the crystal's structure and ground state.", "The gap of a halide in r²SCAN is typically 25 to 35% too narrow, by our tests."], "caution": "Some of these results are doubtful; see the notes after them.", "structure": {"cell": {"a": 6.247, "c": 9.434}, "sites": [["Cs", "4b", 0, 0.5, 0], ["As", "2a", 0, 0, 0.2358], ["O", "2a", 0, 0, 0.0601], ["F", "2a", 0, 0, 0.4285], ["F", "8c", 0.2031, 0.2031, 0.2582]], "relaxed_in": "r²SCAN", "starting_structure": "a calculated one from the Alexandria database"}, "values": {"conductivity_W_per_m_K": null}, "ground_state": {"method": "r²SCAN", "program": "dft", "energy_above_hull_meV_per_atom": 0, "magnetic_order": "none"}, "notes_on_the_results": {"notes": ["The conductivity isn't settled, since at 300 K the calculated widths of its phonons are on average 9.1% of their frequencies, and we trust this perturbation theory only up to 8%. Without four-phonon scattering, whose calculated rates are unsure once they are so high, the mean width would be 1.9%. The fitted force constants give no imaginary phonon.", "The solution itself came to 0.87 W/(m K), as a mean over directions. That and the figures below may be far off, and count as no values. In our tests, crystals that were too anharmonic mostly came out at 0.4 to 0.9 times their measured conductivities, but CuI at 4 times. The force constants were fitted to the forces in 132 randomly displaced supercells, with Born charges found by perturbation theory with r²SCAN.", "By direction, the solution came to 0.87 W/(m K) in the plane of a and b, and 0.86 along c.", "The heat capacity is 1.68 MJ/(m³ K). In displacements as large as classical thermal motion's, the cubic forces are 18% of the harmonic ones. The strongest bonds set that figure, which says little of a loosely held atom. Over all the modes, most of which carry little heat, the phonons' widths are on average 9.1% of their frequencies, and would be 1.9% without four-phonon scattering. Four-phonon collisions make 23% of the scattering of those that carry the heat.", "Half of the heat is carried by phonons below 33 cm⁻¹, and nine tenths below 69, in a spectrum that reaches 887 and whose widest gap runs from 593 to 869. Half is carried by free paths of over 7.5 nm, in modes that hold 2.0% of the heat capacity. Half is carried by phonons that are faster than 1.3 km/s, and half by those that live longer than 4.9 ps. These medians follow whichever modes still carry the heat, so more scattering can raise them.", "By frequency, in steps of 50 cm⁻¹ from zero, the shares of the heat are 78, 15, 0, 0, 0, 0, 0 and 2%, with 4% above 400. By branch, counted from the lowest at each wavevector, the first 6 carry 28, 24, 30, 1, 3 and 6%, and the other 21 together 8%.", "These are the 8 modes with the largest shares of the heat on this mesh of 1,134 wavevectors, each with its number of equivalent wavevectors, its frequency, speed and lifetime, and their joint share: branch 3 at q = (1/9, 0, 0), ×4, 15 cm⁻¹, 2.5 km/s, 30 ps, 4.0%; branch 1 at q = (1/9, 0, 0), ×4, 7 cm⁻¹, 1.2 km/s, 120 ps, 3.8%; branch 3 at q = (0, 0, 1/7), ×2, 13 cm⁻¹, 2.5 km/s, 48 ps, 2.7%; branch 1 at q = (1/9, 0, 1/7), ×8, 9 cm⁻¹, 1.2 km/s, 47 ps, 2.3%; branch 3 at q = (2/9, 1/9, 1/7), ×16, 35 cm⁻¹, 2.3 km/s, 6.8 ps, 1.9%; branch 3 at q = (1/9, 1/9, 0), ×4, 21 cm⁻¹, 2.5 km/s, 16 ps, 1.8%; branch 3 at q = (1/9, 0, 1/7), ×8, 20 cm⁻¹, 2.6 km/s, 7.1 ps, 1.6%; branch 3 at q = (1/9, 1/9, 1/7), ×8, 25 cm⁻¹, 2.5 km/s, 8.4 ps, 1.6%. The modes nearest Γ also stand for the longer waves that the mesh misses, so their shares, and those of the lowest frequencies, depend on the mesh. The four-phonon rates are sampled at random, so the lifetime and share of a mode that is scattered mostly that way can be far off.", "It would be 49% higher without four-phonon scattering, the same with one isotope of each element, and the same by relaxation times. The rise without four-phonon scattering is more than those collisions' share suggests, partly since it rests on modes with little other scattering, which are sampled coarsely. Tunnelling between modes gives 17% of it, or 0.15 W/(m K), which is left out of the shares of the heat above. Our own correction for the longest sound waves, which phono3py's mesh samples poorly, gives 8% of the conductivity. In grains of 100 nm, whose walls scatter every phonon, it is 0.76 W/(m K), or 87% as much. That includes 0.15 W/(m K) of tunnelling, which was calculated again with the walls' scattering added to the modes' widths. Of the heat in those grains, tunnelling aside, half is carried below 35 cm⁻¹ and nine tenths below 72, and the lowest three branches carry 79%. Tunnelling isn't calculated again for the mean values without four-phonon scattering and with one isotope of each element, but is held at 0.15 W/(m K).", "By the fitted force constants, the lowest optical mode at Γ is 60 cm⁻¹, moving the atoms mostly along c, with 100% of its kinetic energy on Cs; and the lowest mode of the waves that double the cell, at q = (1/2, 0, 1/2), is 29 cm⁻¹, with 58% of its kinetic energy on Cs, 20% on F (17% on F2) and 18% on As. Under 40 cm⁻¹ the fit can be off by tens of cm⁻¹, and can hide a weak instability. A mode can be low because its atoms are heavy, so these shares needn't show which atom is held most loosely.", "At 300 K its phonons are strongly damped. Heat then also shifts their frequencies, which is left out, and can change the value by a third or more.", "A separate calculation of its harmonic spectrum, by frozen waves, found no imaginary mode at its own wavevectors."]}, "run_times": {"this_property": ["Drawing of randomly displaced supercells: 1 s on 4 vCPUs (AMD EPYC).", "r²SCAN single point, 124 runs: from 8 s (27 atoms, 4 k-points) to 49 s (36 atoms, 2×2×2 k-mesh) on 4 vCPUs (Intel Xeon), summing to 54 min.", "r²SCAN single point, 12 runs (45 atoms): from 7 s (2×2×2 k-mesh) to 21 s (9 k-points) on 16 vCPUs (Intel Xeon), summing to 2.7 min.", "r²SCAN DFPT permittivity and Born charges with their ground state (9 atoms, 75 k-points, further k-points of its own for the field's response): 24 s on 4 vCPUs (Intel Xeon).", "phono3py and FourPhonon, phonon Boltzmann transport with three-phonon scattering and randomly sampled four-phonon processes, after a fit of force constants to given forces (9 atoms, 1,134 three-phonon q-points): 3.1 min on 16 vCPUs (AMD EPYC).", "Together these used 5.2 vCPU-hours."]}}